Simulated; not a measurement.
{"formula": "Mn2As", "space_group": "P4/nmm", "property": "magnetic moments under pressure", "method": {"name": "r²SCAN, from cells of slightly less and more volume with the shape and atoms relaxed, at 0 K", "program": "dft", "known_error": "In our tests of r²SCAN on three strongly magnetic metals, the net moment's fall with pressure was within 12% of the measured one in two of them, but three times too small in YFe₂, and in 29 crystals whose d ln m/d ln V was 1 or more, another meta-GGA found no magnetic order in half, and typically differed by a factor of two in the rest."}, "notes": ["r²SCAN can give V, Cr or Mn moments that are too large, or that the real metal lacks, and may then make it far too soft. In one test, on ten metals in which a third or more of the atoms were of those elements and had at least 1 μB, three bulk moduli were 24 to 43% below the measured ones, and the rest within 18%.", "The remaining notes are on the crystal's structure and ground state.", "r²SCAN can give a metal moments that are too large, or that the real one lacks, and can choose the wrong order.", "r²SCAN's large moments on Mn made several metals' volumes over 5% too large in our tests."], "caution": "The crystal's structure or ground state is in some doubt; see the notes after the results.", "structure": {"origin_choice": 2, "cell": {"a": 3.868, "c": 6.292}, "sites": [["Mn", "2a", 0.75, 0.25, 0], ["Mn", "2c", 0.25, 0.25, 0.328], ["As", "2c", 0.25, 0.25, 0.7322]], "relaxed_in": "r²SCAN", "starting_structure": "a measured one from the Crystallography Open Database"}, "values": {"log_moment_slope_with_log_volume": 0.63, "hydrostatic_bulk_modulus_GPa": 74.1}, "ground_state": {"method": "r²SCAN", "program": "dft", "energy_above_hull_meV_per_atom": 0, "magnetic_order": "antiferromagnetic", "kind_of_order_is_decided_in_this_method": false}, "notes_on_the_results": {"notes": ["With 2% less and more volume (steps of 0.02 in ln V), and the shape and atoms relaxed, in the same magnetic order, the pressure changes by +1.55 and −1.41 GPa, which is a bulk modulus of 74.1 GPa. Each 1% of volume changes a by 0.42% and c by 0.15%.", "The integral of the spin density's size, which is 2.65 μB per atom, changes by −1.27% when squeezed and by +1.24% when stretched, so d ln m/d ln V is 0.63.", "The remaining notes are on the crystal's structure and ground state.", "Its volume ends 6% larger than in the measured structure from which it began, which is beyond the usual error.", "The magnetic order is undecided, since the lowest states are too close to rank with confidence."]}, "run_times": {"this_property": ["r²SCAN relaxation in a fixed cell, 5 runs (12 atoms, 486 k-points, spin-polarised): from 11 s (1 step) to 21 s (4 steps) on 16 vCPUs (AMD EPYC), summing to 83 s."]}}